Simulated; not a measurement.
{"formula": "TlCu2O2", "space_group": "Imma", "property": "lattice thermal conductivity", "of": {"temperature_K": 300}, "method": {"name": "the phonons' Boltzmann equation with three-phonon, four-phonon and isotope scattering but none by spins, and wave-like tunnelling between branches, on forces from r²SCAN", "program": "The DFT code, phono3py 4.13 and FourPhonon 1.3, with our own scripts for the force constants and the isotopes' scattering", "known_error": "In our test of r²SCAN near 300 K on 44 crystals that are bonded in three dimensions, it lay typically 13% above single crystals' measured values and 50% above polycrystals', and one in ten was off by a factor of 2. None of those was a metal or a magnet, or held hydrogen. Our tests used an earlier version of our scripts."}, "notes": ["The conductivity is a mean over directions, for the perfect lattice as it is at 0 K, whether or not that survives to this temperature.", "The force constants were fitted to the forces in 64 randomly displaced supercells, with Born charges found by perturbation theory with PBEsol+U, on the crystal as relaxed in that, with a U of 7 eV on Cu.", "The strongest bonds set the cubic forces' share, which says little of a loosely held atom.", "The carriers' medians are weighted by the heat that each mode carries, and that of the free path needn't be the product of the other two. These medians follow whichever modes still carry the heat, so more scattering can raise them.", "Branches are counted from the lowest at each wavevector.", "The phonons' mesh has 810 wavevectors, and a listed mode's share of the heat is that of all its equivalent wavevectors together. The modes nearest Γ also stand for the longer waves that the mesh misses, so their shares, and those of the lowest frequencies, depend on the mesh. The four-phonon rates are sampled at random, so the lifetime and share of a mode that is scattered mostly that way can be far off.", "Tunnelling between branches is in the conductivity, and is left out of the shares of the heat and of the medians.", "An element's sites are numbered in the order in which the structure lists them.", "The heat capacity and the diffusivity too are the vibrations' alone.", "Wavevectors q are in the reciprocal axes of the conventional cell.", "The vibrations are calculated without spin–orbit coupling, which can shift them with such heavy atoms.", "The remaining notes are on the crystal's structure and ground state.", "r²SCAN can choose the wrong magnetic order, or give one to a crystal that really has none."], "caution": "The crystal's structure or ground state is in some doubt; see the notes after the results.", "structure": {"cell": {"a": 5.498, "b": 6.1, "c": 8.956}, "sites": [["Tl", "4e", 0, 0.25, 0.6059], ["Cu", "4a", 0, 0, 0], ["Cu", "4c", 0.25, 0.25, 0.25], ["O", "8h", 0, 0.0349, 0.2018]], "relaxed_in": "r²SCAN", "starting_structure": "a measured one from the Crystallography Open Database"}, "values": {"conductivity_W_per_m_K": 3.1, "conductivity_by_axis_W_per_m_K": {"a": 4.5, "b": 2.4, "c": 2.5}, "isotopically_pure_conductivity_W_per_m_K": 3.2, "conductivity_in_100_nm_grains_W_per_m_K": 2.5, "conductivity_by_axis_within_one_100_nm_grain_W_per_m_K": {"a": 4.0, "b": 1.6, "c": 1.9}, "frequency_below_which_heat_is_carried_in_100_nm_grains_cm-1": {"50%": 88, "90%": 271}, "percent_of_heat_by_the_lowest_three_branches_in_100_nm_grains": 35, "lattice_thermal_diffusivity_mm2_per_s": 1.3, "isochoric_heat_capacity_MJ_per_m3_K": 2.34, "heat_carriers": {"median_free_path_nm": 11, "median_speed_km_per_s": 1.5, "median_lifetime_ps": 7.3, "percent_of_heat_capacity_that_carries_half_the_heat": 3.9}, "frequency_below_which_heat_is_carried_cm-1": {"50%": 54, "90%": 253}, "percent_of_heat_by_frequency_cm-1": {"0 to 50": 48, "50 to 100": 10, "100 to 150": 17, "150 to 200": 9, "200 to 250": 5, "250 to 300": 4, "300 to 350": 3, "over 350": 4}, "percent_of_heat_by_branch": {"1": 15, "2": 20, "3": 10, "4": 3, "5": 4, "6": 3, "7 to 30": 45}, "modes_that_carry_the_most_heat": [{"branch": 3, "at": "q = (0, 1/9, 0)", "equivalent_wavevectors": 2, "frequency_cm-1": 19, "speed_km_per_s": 3.0, "lifetime_ps": 66, "percent_of_heat": 2.2}, {"branch": 2, "at": "q = (0, 1/9, 1/5)", "equivalent_wavevectors": 4, "frequency_cm-1": 15, "speed_km_per_s": 1.6, "lifetime_ps": 98, "percent_of_heat": 1.9}, {"branch": 2, "at": "q = (1/9, 1/9, 0)", "equivalent_wavevectors": 4, "frequency_cm-1": 17, "speed_km_per_s": 2.1, "lifetime_ps": 60, "percent_of_heat": 1.8}, {"branch": 3, "at": "q = (0, 1/9, 1/5)", "equivalent_wavevectors": 4, "frequency_cm-1": 31, "speed_km_per_s": 2.9, "lifetime_ps": 25, "percent_of_heat": 1.5}, {"branch": 2, "at": "q = (0, 1/9, 0)", "equivalent_wavevectors": 2, "frequency_cm-1": 9, "speed_km_per_s": 1.5, "lifetime_ps": 160, "percent_of_heat": 1.3}, {"branch": 1, "at": "q = (1/9, 1/9, 0)", "equivalent_wavevectors": 4, "frequency_cm-1": 11, "speed_km_per_s": 1.4, "lifetime_ps": 96, "percent_of_heat": 1.3}, {"branch": 1, "at": "q = (0, 0, 1/5)", "equivalent_wavevectors": 2, "frequency_cm-1": 8, "speed_km_per_s": 1.0, "lifetime_ps": 230, "percent_of_heat": 1.2}, {"branch": 1, "at": "q = (1/9, 1/9, 1/5)", "equivalent_wavevectors": 8, "frequency_cm-1": 14, "speed_km_per_s": 1.3, "lifetime_ps": 54, "percent_of_heat": 1.2}], "heat_capacity_weighted_anharmonic_linewidth_percent_of_frequency": 2.1, "cubic_forces_at_classical_thermal_displacements_percent_of_harmonic": 22, "four_phonon_percent_of_heat_carrying_phonons_scattering": 17, "tunnelling_percent_of_conductivity": 5}, "ground_state": {"method": "r²SCAN", "program": "dft", "energy_above_hull_meV_per_atom": 0, "magnetic_order": "antiferromagnetic"}, "notes_on_the_results": {"notes": ["The Born charges and ε∞ were averaged over the lattice's symmetry, which moved the charges by up to 10% of the largest one.", "The isotopes' scattering is by Tamura's formula, with each atom's density of modes from our own sum over 33,333 wavevectors, in place of phono3py's widths.", "The forces are those of the antiferromagnetic state that was calculated, at 0 K. Its spins then have less symmetry than the crystal, so the fit averages the force constants over their domains, and misses the harmonic forces by 2.2%. Heat that the spins carry is left out, and so is their scattering of phonons. That scattering would lower the lattice's part, above all where the spins are disordered. In our test at 300 K, MnF₂, MnO and MnTe, and NiO and Fe₂O₃ with a U, came out at 0.7 to 1.4 times their measured conductivities, but Cr₂O₃ at 3.4 times.", "The conductivity would be 26% higher without four-phonon scattering, and 2% lower in the relaxation-time approximation.", "Our own correction for the longest sound waves, which phono3py's mesh samples poorly, gives 7% of the conductivity.", "The grains' walls are taken to scatter every phonon. The conductivity in grains includes 0.15 W/(m K) of tunnelling, which was calculated again with the walls' scattering added to the modes' widths. The values by axis within one grain include tunnelling.", "Tunnelling isn't calculated again for the mean values without four-phonon scattering and with one isotope of each element, but is held at 0.15 W/(m K).", "By the fitted force constants, the lowest optical mode at Γ is 45 cm⁻¹, moving the atoms mostly along a, with 44% of its kinetic energy on Cu (24% on Cu2 and 20% on Cu1), 43% on Tl and 12% on O; and the lowest mode of the waves that double the cell, at q = (0, 1/2, 1/2), is 25 cm⁻¹, moving the atoms mostly along a, with 64% of its kinetic energy on Cu (45% on Cu2 and 19% on Cu1), 22% on O and 14% on Tl. Under 40 cm⁻¹ the fit can be off by tens of cm⁻¹, and can hide a weak instability. A mode can be low because its atoms are heavy, so these shares needn't show which atom is held most loosely.", "A separate calculation of its harmonic spectrum, by frozen waves, found no imaginary mode at its own wavevectors.", "The remaining notes are on the crystal's structure and ground state.", "A non-collinear magnetic order, of which none was calculated, is likely to be lower.", "Without a U, the gap in r²SCAN of a compound with moments on an open d shell can be several times too narrow."]}, "run_times": {"this_property": ["Drawing of randomly displaced supercells: 2 s on 4 vCPUs (AMD EPYC).", "r²SCAN single point, 68 runs (spin-polarised): from 21 s (60 atoms, 6 k-points) to 1.9 min (100 atoms, 6 k-points) on 16 vCPUs, summing to 54 min.", "PBEsol+U single point, 4 runs (20 atoms, spin-polarised): from 12 s (18 k-points, light settings) to 21 s (36 k-points) on 4 vCPUs (AMD EPYC), summing to 65 s.", "PBEsol+U single point (20 atoms, 144 k-points, spin-polarised): 30 s on 16 vCPUs (AMD EPYC).", "PBEsol+U search for the lowest filling of the orbitals, 2 runs (20 atoms, 8 k-points, spin-polarised, light settings): 14 to 25 s each on 4 vCPUs (AMD EPYC).", "PBEsol+U relaxation, 2 runs (20 atoms, spin-polarised): 12 s (32 k-points, 2 steps) and 24 s (36 k-points, 8 steps) on 16 vCPUs (AMD EPYC).", "PBEsol+U single point with band energies, 3 runs (20 atoms, 144 k-points, spin-polarised): from 32 s (bands at 30 k-points) to 64 s (bands at 151 k-points) on 16 vCPUs (AMD EPYC), summing to 2.1 min.", "PBEsol+U DFPT permittivity and Born charges with their ground state (20 atoms, 100 k-points, further k-points of its own for the field's response, spin-polarised): 2.6 min on 16 vCPUs (AMD EPYC).", "phono3py and FourPhonon, phonon Boltzmann transport with three-phonon scattering and randomly sampled four-phonon processes, after a fit of force constants to given forces (10 atoms, 810 three-phonon q-points): 2.9 min on 16 vCPUs (AMD EPYC).", "Together these used 17 vCPU-hours."]}}